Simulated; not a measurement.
{"formula": "TiNb5Pt2", "space_group": "P-4m2", "property": "relaxed structure and formation energy", "method": {"name": "r²SCAN", "program": "dft", "known_error": "On alloys and other crystals with few anions or none in our tests, it missed measured formation enthalpies by 0.05 eV per atom and volumes by 1.5% on average. Its competing phases and elements may have used one too. Put on one zero, their energies agreed within 0.13 meV per atom in nine of ten, but about one magnetic run in fifty ended in another state."}, "notes": ["A learned potential took the relaxation's first steps, and DFT finished it. No distortion of lower symmetry was looked for, except any that an order of spins or orbitals brings, so the crystal may be unstable against one.", "The values with spin–orbit coupling rest on a further run, with no atom moved. All the others leave it out.", "The hull is built from a list of measured and predicted phases of these elements, in the same method. Most of those were relaxed by a learned potential and then loosely by DFT, which in a few left the potential's cell as it was.", "In our tests the cohesive energies of 22 transition metals missed by 0.4 eV per atom on average, and a compound carries its elements' errors in proportion.", "The states at the Fermi level are averaged over about 0.1 eV.", "A label such as Nb1 counts that element's sites, in the structure's order.", "The formation energy is relative to ω-Ti (lower in r²SCAN than its usual form), bcc Nb and fcc Pt.", "Our list of phases has no other structure of this formula, so none was compared."], "structure": {"cell": {"a": 5.152, "c": 5.137}, "sites": [["Ti", "1a", 0, 0, 0], ["Nb", "1d", 0, 0, 0.5], ["Nb", "4k", 0.2496, 0.5, 0.2516], ["Pt", "2g", 0, 0.5, 0.7593]], "relaxed_in": "r²SCAN", "before_relaxation": {"source": "a calculated one from the Open Quantum Materials Database", "space_group": "P-4m2", "cell": {"a": 5.177, "c": 5.141}, "sites": [["Ti", "1a", 0, 0, 0], ["Nb", "1d", 0, 0, 0.5], ["Nb", "4k", 0.2494, 0.5, 0.2518], ["Pt", "2g", 0, 0.5, 0.7601]]}}, "values": {"formation_energy_eV_per_atom": -0.523, "energy_above_hull_meV_per_atom": 0, "cohesive_energy_eV_per_atom": 6.55, "band_gap_eV": 0.0, "states_at_fermi_level_per_eV_per_atom": 0.81, "unenhanced_sommerfeld_coefficient_mJ_per_K2_per_mol_of_atoms": 1.91, "density_g_per_cm3": 10.99, "volume_Å3_per_atom": 17.05, "magnetic_order": "none", "formation_energy_with_spin_orbit_eV_per_atom": -0.532, "band_gap_with_spin_orbit_eV": 0.0, "states_at_fermi_level_with_spin_orbit_per_eV_per_atom": 0.8, "dimensions_of_bonding": 3, "is_polar": false, "nearest_neighbours_Å": {"Nb–Nb": 2.57, "Ti–Nb": 2.57, "Nb–Pt": 2.84}, "neighbours": {"Ti": "10 Nb (2 at 2.57 and 8 at 3.16 Å) and 4 Pt at 2.86 Å", "Nb1": "2 Ti at 2.57 Å (180° apart), 4 Pt at 2.90 Å and 8 Nb at 3.15 Å", "Nb2": "8 Nb (2 at 2.57 to 2.58 and 6 at 3.14 to 3.16 Å), 4 Pt (1 at 2.84, 2 at 2.88 and 1 at 2.91 Å) and 2 Ti at 3.16 Å", "Pt": "10 Nb at 2.84 to 2.91 Å and 2 Ti at 2.86 Å [icosahedron]"}, "lowest_mixture_of_other_formulas": [{"formula": "Nb3Pt", "space_group": "Pm-3n", "share_of_atoms": 0.5, "formation_energy_eV_per_atom": -0.457, "structure_is_from": "the Materials Project"}, {"formula": "TiNb2Pt", "space_group": "Ama2", "share_of_atoms": 0.5, "formation_energy_eV_per_atom": -0.579, "structure_is_by_analogy": true}], "energy_above_that_mixture_meV_per_atom": -5}, "notes_on_the_results": {"notes": ["The relaxed crystal is itself among the listed phases, one from OQMD.", "No lower state came from starting with parallel or opposed spins."]}, "run_times": {"relaxation_and_ground_state": ["The learned potential PET-MAD, first guess at the structure, which DFT may not use (8 atoms): 27 s on 4 vCPUs (AMD EPYC).", "r²SCAN single point, 10 runs: from 17 s (8 atoms, 256 k-points, light settings) to 56 s (16 atoms, 128 k-points, spin-polarised, light settings) on 4 vCPUs (AMD EPYC), summing to 4.8 min.", "r²SCAN single point (16 atoms, 128 k-points, spin-polarised, light settings): 26 s on 16 vCPUs (AMD EPYC).", "r²SCAN relaxation (8 atoms, 250 k-points, 4 steps): 17 s on 4 vCPUs (AMD EPYC).", "r²SCAN single point with band energies (8 atoms, 320 k-points, bands at 168 k-points): 28 s on 4 vCPUs (AMD EPYC).", "r²SCAN single point with density of states (8 atoms, 128 k-points, 1,024-point k-mesh for the density of states): 19 s on 4 vCPUs (AMD EPYC).", "r²SCAN+SOC single point with density of states (8 atoms, 128 k-points, 1,024-point k-mesh for the density of states): 25 s on 16 vCPUs (AMD EPYC).", "Together these used 39 vCPU-minutes."]}}